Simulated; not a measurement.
{"formula": "NaVF6", "space_group": "C2/m", "property": "refractive index and optical absorption", "method": {"name": "r²SCAN by independent particles, moved to HSE06's gap, without excitons, local fields, phonons or spin–orbit coupling", "program": "dft", "known_error": "In our tests on 54 crystals with direct gaps over 1.2 eV, it missed the refractive index measured below the gap by 3% on average, while Abbe numbers were about a quarter too high, and absorption near the edge was often only half the measured."}, "notes": ["The onsets share the error of HSE06's gap. We have no test on such crystals, and in our tests on other compounds of early transition metals HSE06 was usually wider than the measured gap, mostly an edge of absorption, by 0.4 to 1.0 eV.", "Coordinates of k are in the reciprocal axes of the conventional cell.", "The remaining notes are on the crystal's structure and ground state.", "The gap of a halide in r²SCAN is typically 25 to 35% too narrow, by our tests."], "values": {"refractive_index_at_long_wavelengths": 1.57, "electronic_permittivity": 2.45, "refractive_index_at_589_nm": 1.6, "birefringence_at_long_wavelengths": 0.001, "birefringence_at_589_nm": 0.001, "abbe_number": 23, "onset_of_direct_absorption_at_1_per_μm_eV": 5.22, "onset_above_band_gap_eV": 0.11, "onset_of_direct_absorption_at_10_per_μm_eV": 5.65, "direct_absorption_at_589_nm_per_μm": 0, "efficiency_of_an_ideal_solar_cell_0.5_μm_thick_by_direct_absorption_percent": 0.0}, "structure": {"cell": {"a": 9.574, "b": 5.746, "c": 5.522, "beta": 125.01}, "sites": [["Na", "2a", 0, 0, 0], ["V", "2d", 0, 0.5, 0.5], ["F", "4i", 0.2827, 0, 0.3773], ["F", "8j", 0.0466, 0.281, 0.7644]], "relaxed_in": "r²SCAN", "starting_structure": "a guess, made by putting other elements into another crystal's structure, and relaxing or resizing it with learned potentials"}, "ground_state": {"method": "r²SCAN", "program": "dft", "energy_above_hull_meV_per_atom": 0, "magnetic_order": "none"}, "notes_on_the_results": {"notes": ["Every transition is moved up by 1.48 eV, which makes the least direct gap 5.11 eV, as in HSE06. That is also its band gap.", "The transition across r²SCAN's least direct gap, at the zone-boundary point k = (1, 0, 0), is forbidden or nearly so: its Kane energy 2|p|²/m is under 0.01 eV. The first transition at that point whose mean Kane energy is 1 eV or more lies 0.61 eV higher.", "The polarisations' onsets lie close together: their spread, from where one reaches 1 per μm to where all do, is 0.03 eV.", "Up to 12 eV, the mean ε₂, smoothed by 0.1 eV, has peaks of 10 at 5.9 eV, 2.2 at 7.1 eV, 4.6 at 8.9 eV and 6.9 at 10.2 eV."]}, "run_times": {"this_property": ["HSE06 single point with band energies (8 atoms, 48 k-points, bands at 4 k-points): 8 s on 16 vCPUs (AMD EPYC).", "r²SCAN single point with independent-particle optics (8 atoms, 5×5×5 k-mesh, 64 bands, k·p interpolation between the k-points): 18 s on 4 vCPUs (AMD EPYC).", "r²SCAN single point with independent-particle optics (8 atoms, 5×5×5 k-mesh, 1 k-point for the optics, 21 empty bands): 9 s on 4 vCPUs (AMD EPYC).", "Together these used 3.9 vCPU-minutes."]}}